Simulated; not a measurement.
{"formula": "KZnAs", "space_group": "P6_3/mmc", "property": "surface energy and band edges", "of": {"face": "(1 1 -2 0)", "termination": "KZnAs, with KZnAs at 2.10 Å beneath it as cut"}, "method": {"name": "r²SCAN+rVV10 on a slab, with HSE06 for the band edges that are marked so", "program": "dft", "known_error": "In our tests on ten faces, ionisation energies were on average 0.4 eV off in HSE06 and 0.8 in r²SCAN, and up to 1.1 and 1.7 too low (MgO), and seven faces' affinities 0.3 and 0.4 eV off on average, and up to 0.9 and 1.2; the surface energy is untested."}, "notes": ["The cut breaks 10.9 K–As (3.50 Å) and 5.4 Zn–As (2.42 Å) bonds per nm², besides 10.9 K–Zn (3.50 Å) and 5.4 K–K (4.20 Å) contacts, for the two new faces together.", "The slab is bare and stoichiometric. A learned potential (PET-OMat) chose its cut and starting positions, from which r²SCAN+rVV10 relaxed it, with its middle held. A reconstruction may have been missed."], "caution": "The crystal's structure or ground state is in some doubt; see the notes after the results.", "structure": {"cell": {"a": 4.196, "c": 10.109}, "sites": [["K", "2a", 0, 0, 0], ["Zn", "2c", "1/3", "2/3", 0.25], ["As", "2d", "1/3", "2/3", 0.75]], "relaxed_in": "r²SCAN+rVV10", "starting_structure": "a measured one from the Crystallography Open Database", "slab": {"atoms": 48, "thickness_A": 16.8, "surface_cell": {"a": 7.27, "b": 10.11, "gamma": 90.0}}}, "values": {"surface_energy_J_per_m2": 0.66, "ionisation_energy_eV": 3.77, "electron_affinity_eV": 2.9, "ionisation_energy_hse06_eV": 3.98, "electron_affinity_hse06_eV": 2.74, "gap_at_face_eV": 0.88, "tensile_surface_stress_averaged_over_directions_N_per_m": 0.0, "outer_atoms_move_out_from_slab_middle_A": {"K": 0.27, "Zn": -0.54, "As": 0.18}}, "ground_state": {"method": "r²SCAN+rVV10", "program": "dft", "energy_above_hull_meV_per_atom": 0, "magnetic_order": "none"}, "notes_on_the_results": {"notes": ["Another cut of this face gives 0.72 J/m².", "The remaining notes are on the crystal's structure and ground state.", "At its size, the gap in r²SCAN+rVV10 is typically 20 to 40% too narrow, by our tests, and can be under half the real one."]}, "run_times": {"this_property": ["The learned potential PET-OMat, first guess at the structure, which DFT may not use (6 atoms): 6 s on 4 vCPUs (AMD EPYC).", "The learned potential PET-OMat, screening and relaxations of candidate slabs, 3 runs (at most 128 atoms): from 48 s (1 face) to 6.4 min (13 faces) on 16 vCPUs (AMD EPYC), summing to 8.1 min.", "r²SCAN+rVV10 relaxation in a fixed cell, 7 runs (cell with vacuum): from 25 s (30 atoms, 12 k-points, 5 steps) to 3.4 min (66 atoms, 8 k-points, 5 steps) on 16 vCPUs, summing to 10 min.", "r²SCAN+rVV10 relaxation in a fixed cell (24 atoms, 24 k-points, cell with vacuum, 4 steps): 1.9 min on 4 vCPUs (Intel Xeon 6975P-C).", "r²SCAN+rVV10 single point, 4 runs: from 23 s (6 atoms, 252 k-points) to 2.8 min (42 atoms, 12 k-points, cell with vacuum) on 4 vCPUs, summing to 4.9 min.", "r²SCAN+rVV10 single point, 9 runs (cell with vacuum): from 9 s (24 atoms, 12 k-points) to 49 s (66 atoms, 12 k-points) on 16 vCPUs, summing to 4.0 min.", "r²SCAN+rVV10 single point with band energies, 4 runs (cell with vacuum): from 38 s (48 atoms, 12 k-points, bands at 14 k-points) to 97 s (66 atoms, 12 k-points, bands at 14 k-points) on 16 vCPUs (AMD EPYC), summing to 4.2 min.", "r²SCAN+rVV10 single point with band energies (6 atoms, 147 k-points, bands at 1 k-point): 7 s on 4 vCPUs (AMD EPYC).", "HSE06 single point, 5 runs: from 11 s (6 atoms, 147 k-points) to 3.0 min (42 atoms, 6 k-points, cell with vacuum) on 16 vCPUs (AMD EPYC), summing to 7.2 min.", "r²SCAN+rVV10 single point, 2 runs: 12 s (12 atoms, 112 k-points) and 17 s (6 atoms, 204 k-points) on 4 vCPUs.", "Together these used 9.5 vCPU-hours.", "These runs were for 4 cuts of its faces together."]}}